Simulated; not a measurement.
{"formula": "NaAgPb2Cl6", "space_group": "R3", "property": "refractive index and optical absorption", "method": {"name": "r²SCAN with spin–orbit coupling, by independent particles, with the shift that would give HSE06's gap without the coupling, and without excitons, local fields or phonons", "program": "dft", "known_error": "In our tests it missed 15 measured gaps of compounds of Tl, Pb or Bi by 0.4 eV on average, mostly too low, and eight refractive indices were 4% too high."}, "notes": ["Each transition is smeared by 0.1 eV, which limits how well an onset is placed.", "If this is a halide perovskite, its gap with the coupling is far too narrow: in our tests by 0.5 eV with germanium, and in static cubic cells by 1.1 to 2.1 with tin and 1.5 with lead.", "The remaining notes are on the crystal's structure and ground state.", "r²SCAN+rVV10 puts Cu's and Ag's filled d levels too high, so such a compound's gap is typically 1 to 2 eV too narrow, and can close.", "With spin–orbit coupling a gap in r²SCAN+rVV10 is usually too narrow, so it needn't be nearer the real one than the gap without."], "values": {"refractive_index_at_long_wavelengths": 1.96, "electronic_permittivity": 3.84, "refractive_index_at_589_nm": 2.03, "refractive_index_at_589_nm_by_polarisation": {"across c": 2.04, "along c": 1.99}, "birefringence_at_long_wavelengths": 0.043, "birefringence_at_589_nm": 0.05, "abbe_number": 19, "onset_of_direct_absorption_at_1_per_μm_eV": 3.72, "onset_above_band_gap_eV": 0.04, "onset_of_direct_absorption_at_10_per_μm_eV": 4.27, "direct_absorption_at_589_nm_per_μm": 0, "efficiency_of_an_ideal_solar_cell_0.5_μm_thick_by_direct_absorption_percent": 0.4}, "structure": {"cell": {"a": 7.206, "c": 18.291}, "sites": [["Na", "3a", 0, 0, 0], ["Ag", "3a", 0, 0, 0.4945], ["Pb", "3a", 0, 0, 0.2066], ["Pb", "3a", 0, 0, 0.7038], ["Cl", "9b", 0.0291, 0.7205, 0.5995], ["Cl", "9b", 0.0284, 0.3082, 0.1005]], "relaxed_in": "r²SCAN+rVV10", "starting_structure": "a calculated one from the Alexandria database"}, "ground_state": {"method": "r²SCAN+rVV10", "program": "dft", "energy_above_hull_meV_per_atom": 49, "magnetic_order": "none"}, "notes_on_the_results": {"notes": ["Every transition is moved up by 0.87 eV, which without the coupling would make the least direct gap 4.71 eV, as in HSE06. The coupling narrows r²SCAN's least direct gap by 0.99 eV, to 2.85 eV, which the shift makes 3.72 eV. It narrows r²SCAN's band gap by 0.99 eV, and the same change turns the 4.67 eV in HSE06 into 3.68 eV.", "Up to 11 eV, the mean ε₂, smoothed by 0.1 eV, has peaks of 4.3 at 6.4 eV and 4.3 at 7.4 eV.", "Without the coupling, by the same functional and shift, absorption would reach 1 per μm at 4.71 eV, which is 0.04 eV above its band gap of 4.67 eV; the index at 589 nm would be 1.98; the Abbe number would be 24.6; a film's efficiency would be 0.0%."]}, "run_times": {"this_property": ["r²SCAN single point, 2 runs (10 atoms): 10 s (50 k-points) and 17 s (5×5×5 k-mesh) on 4 vCPUs (Intel Xeon).", "r²SCAN single point with band energies, 4 runs (10 atoms, 50 k-points): from 14 s (bands at 15 k-points) to 28 s (bands at 52 k-points) on 4 vCPUs (Intel Xeon), summing to 86 s.", "HSE06 single point with band energies (10 atoms, 25 k-points, bands at 6 k-points): 20 s on 16 vCPUs (Intel Xeon).", "r²SCAN+SOC single point with band energies (10 atoms, 50 k-points, with a search for the band edges over many further k-points): 18 s on 16 vCPUs (Intel Xeon).", "r²SCAN+SOC single point with independent-particle optics (10 atoms, 4×4×4 k-mesh, 12×12×12 k-mesh for the optics, 198 bands): 5.4 min on 16 vCPUs (Intel Xeon).", "r²SCAN single point with independent-particle optics (10 atoms, 4×4×4 k-mesh, 12×12×12 k-mesh for the optics, 99 bands): 57 s on 16 vCPUs (Intel Xeon).", "r²SCAN single point with independent-particle optics (10 atoms, 4×4×4 k-mesh, 99 bands, k·p interpolation between the k-points): 74 s on 4 vCPUs (Intel Xeon).", "Together these used 2.1 vCPU-hours."]}}